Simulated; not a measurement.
{"formula": "C18H48GeSi4", "space_group": "R3", "property": "spin–orbit splittings at the band edges", "method": {"name": "r²SCAN with spin–orbit coupling", "program": "dft", "known_error": "In our tests on 11 semiconductors with no atom heavier than tellurium, r²SCAN's split-off energies were typically 5% under the measured ones (in Carrier and Wei, arXiv:cond-mat/0403409), while its gaps are usually too narrow, and its spin splittings have had only one test against measurement (Sakano et al., arXiv:1205.3005)."}, "notes": ["The bands, and so the gap, were made self-consistent with spin–orbit coupling, with no atom moved.", "Coordinates of k are in the reciprocal axes of the conventional cell.", "The remaining notes are on the crystal's structure and ground state.", "In a crystal of molecules, the gap in r²SCAN+rVV10 was typically 35 to 45% narrower than by G₀W₀ in our tests."], "structure": {"cell": {"a": 14.268, "c": 10.678}, "sites": [["Ge", "3a", 0, 0, -0.0027], ["Si", "3a", 0, 0, 0.2229], ["Si", "9b", 0.0598, 0.8864, 0.3083], ["C", "9b", 0.0229, 0.1422, 0.9378], ["C", "9b", 0.0281, 0.8661, 0.4805], ["C", "9b", 0.0515, 0.2622, 0.2898], ["C", "9b", 0.055, 0.1662, 0.8002], ["C", "9b", 0.0856, 0.6717, 0.9036], ["C", "9b", 0.1833, 0.4387, 0.6316], ["H", "9b", -0.0062, 0.1051, 0.7386], ["H", "9b", -0.008, 0.4299, 0.999], ["H", "9b", 0.0147, 0.7483, 0.138], ["H", "9b", 0.0088, 0.642, 0.9535], ["H", "9b", 0.0401, 0.2753, 0.1915], ["H", "9b", 0.0385, 0.8681, 0.7794], ["H", "9b", 0.0554, 0.9422, 0.53], ["H", "9b", 0.0689, 0.8261, 0.5223], ["H", "9b", 0.0635, 0.2443, 0.7737], ["H", "9b", 0.0896, 0.2028, 0.9951], ["H", "9b", 0.1057, 0.4118, 1.0028], ["H", "9b", 0.1045, 0.3715, 0.6028], ["H", "9b", 0.1309, 0.7598, 0.9125], ["H", "9b", 0.1854, 0.1267, 0.4972], ["H", "9b", 0.194, 0.4287, 0.7309], ["H", "9b", 0.185, 0.7547, 0.5807]], "relaxed_in": "r²SCAN+rVV10", "starting_structure": "a measured one from the Crystallography Open Database"}, "values": {"r²SCAN_gap_without_the_coupling_eV": 5.09, "r²SCAN_gap_with_the_coupling_eV": 5.08, "valence_top_at": "near k = (1, 0, 0.12)", "conduction_bottom_at": "Γ", "valence_spin_splitting_meV": 16, "conduction_spin_splitting_meV": 0, "conduction_spin_splitting_coefficient_α_eV_Å": "under 0.05"}, "ground_state": {"method": "r²SCAN+rVV10", "program": "dft", "energy_above_hull_meV_per_atom": 71, "magnetic_order": "none"}, "notes_on_the_results": {"notes": ["Without the coupling, neither edge is a threefold level that lies clear of the other bands, so no split-off energy is given.", "Spins at the valence edge: the band's two branches lie 16 meV apart, with their spins along [0 0 1]. The edge is a valley away from the k-points at which time reversal makes them meet, so it has no linear coefficient.", "Spins at the conduction edge: the band's two branches lie within 1 meV of each other. Near Γ they have no splitting that is linear in k, or one with a coefficient under 0.05 eV Å. The fit gives about 0.006, which is too small to be resolved here."]}, "run_times": {"this_property": ["r²SCAN single point, 2 runs (71 atoms): 7 s (3×3×3 k-mesh) and 10 s (80 k-points) on 16 vCPUs (AMD EPYC).", "r²SCAN single point with band energies, 2 runs (71 atoms, 3×3×3 k-mesh): 18 s (bands at 20 k-points) and 20 s (bands at 40 k-points) on 16 vCPUs (AMD EPYC).", "r²SCAN+SOC single point with band energies (71 atoms, 3×3×3 k-mesh, with a search for the band edges over many further k-points): 66 s on 16 vCPUs (AMD EPYC).", "Together these used 32 vCPU-minutes."]}}